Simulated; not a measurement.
{"material": "F-43m CdSe(100) on I4/mmm PbF₄(001)", "family": "junctions of semiconductors and insulators", "design": {"substrate": "PbF4", "film": "CdSe F-43m", "fit": 1}, "method": "One abrupt interface between two stoichiometric slabs in vacuum, at 0 K, with the film strained to the substrate. Indices are on the axes of each space group's standard setting. Each crystal was relaxed beforehand in r²SCAN+rVV10 in VASP. The learned potential PET-MAD ranked its faces and endings, and with D3 chose the arrangement, and but for magnetic metals and some other magnets set the film's thinning and inner displacements and each slab's far face, which DFT holds as they are. r²SCAN+rVV10 in our DFT code (PAW, 480 eV, dipole correction) relaxed up to 6 Å on each side of the interface, and the same atoms of each slab alone, for up to three pairs of endings. The values are those of the pair with the highest work of separation less the cost of its two cuts, which is the potential's less what the bare slabs gain in DFT. Band edges are those of the unstrained bulk crystals in HSE06, plus any spin–orbit shift from r²SCAN in VASP, lined up by the atoms' potentials in each slab's middle, and followed to the interface along any field there.", "check_against_measurements": {"summary": "The valence offsets were compared with published measurements on 103 pairs, whatever face was measured, and the conduction offsets on 40, many of them derived from measured gaps. They were 0.91 and 0.93 eV off (root mean square). Half of the valence offsets were within 0.38 eV, but 19 missed by over 1 eV, and the worst by 3.9 eV. Sorted afterwards, those with a face that is said to be made neutral by a partly filled plane, or with a warning of a field, did no better than predicting no change, and those with a gap of over 6 eV were about 1.2 eV off. The work and the dipole are unchecked. About a fifth of the library was added after this comparison: most of its magnets, ordered alloys and semimetals, every crystal of over 24 atoms, and those with Pr, Nd or a noble gas.", "properties": {"valence offset": {"bar": "missed, with a mean error in a change of 0.92 eV, against a bar of 0.35 and 1.76 for predicting no change", "least_change_taken_as_resolved": "0.95 eV"}, "conduction offset": {"bar": "missed, with a mean error in a change of 0.70 eV, against a bar of 0.35 and 1.42 for predicting no change", "least_change_taken_as_resolved": "0.95 eV"}}}, "known_limit": "Our DFT code often warns that a k-mesh, which is shifted off Γ, lacks the crystal's symmetry. For 107 bulk crystals with that warning, the HSE06 gaps were within 0.1 eV of VASP's. Its effect on the slabs is untested.", "warnings": ["Nothing tests how far the two crystals would react in time, or whether this interface could be grown. Other faces, endings or oxygen contents can give very different values."], "caution": "Some of these results are doubtful; see the notes after them.", "substrate": {"formula": "PbF4", "space_group": "I4/mmm", "lattice_lengths_A": [4.281, 4.281, 7.691], "face": "(001)", "cells_in_the_ending": 1, "outer_planes_before_relaxing": "F, PbF₂ at 2.0 Å", "on_the_relaxed_bare_face": "each element's outermost atom lies at a depth of 0.0 Å for F and 2.0 Å for Pb", "hse06_gap_eV": 3.76, "r2scan_rvv10_gap_without_spin_orbit_coupling_eV": 2.58, "spin_orbit_coupling_included": true, "bare_ionisation_energy_eV": 12.17, "bare_electron_affinity_eV": 8.41}, "film": {"formula": "CdSe", "space_group": "F-43m", "lattice_lengths_A": [6.111, 6.111, 6.111], "face": "(100)", "cells_in_the_ending": 2, "outer_planes_before_relaxing": "Se, Cd₂ at 1.5 Å", "on_the_relaxed_bare_face": "each element's outermost atom lies at a depth of 0.0 Å for Se and 1.9 Å for Cd", "note": "The lattice lengths are the unstrained crystal's, and the bare levels the strained film's.", "hse06_gap_eV": 1.39, "r2scan_rvv10_gap_without_spin_orbit_coupling_eV": 1.01, "spin_orbit_coupling_included": true, "bare_ionisation_energy_eV": 7.13, "bare_electron_affinity_eV": 5.74}, "fit": "2 cells of CdSe(100) on 2 of PbF₄(001), with [001] along [110], in 36.6 Å² and 82 atoms; the film is strained by −0.9% and −0.9% in the plane and +1.4% along its normal", "values": {"valence_offset_eV": 3.11, "conduction_offset_eV": 0.74, "work_of_separation_J_per_m2": 1.68, "shortest_distance_across_A": 2.25, "interface_dipole_eV": -1.93, "alignment": "staggered (type II), with the lower conduction edge in PbF₄ and the higher valence edge in CdSe"}, "standard_errors": {}, "definitions": {"valence_offset_eV": "The film's valence edge less the substrate's.", "conduction_offset_eV": "The film's conduction edge less the substrate's.", "work_of_separation_J_per_m2": "The energy to part the interface into two relaxed slabs, with the film still strained.", "shortest_distance_across_A": "The shortest distance between an atom of the substrate and one of the film.", "interface_dipole_eV": "How far joining raises the film's levels against the substrate's, from where a common vacuum level puts them."}, "search": ["the learned potential PET-MAD, with D3's dispersion, relaxed 32 placings of 2 pairs of endings, and has a work of separation of 1.75 J/m² for this one", "PbF₄ ends, before relaxing and in one cell of its face, in F, PbF₂ at 2.0 Å", "CdSe(100) is made neutral by a partly filled outer plane, and ends, before relaxing and in 2 cells of its face, in Se, Cd₂ at 1.5 Å"], "other_endings": ["in the same DFT with CdSe ending in Cd, Se₂ at 1.5 Å, which ranks 0.69 J/m² behind: valence offset +3.45 eV, conduction offset +1.09 eV, dipole −2.92 eV and work of separation 0.70 J/m², with a bare ionisation energy of 5.79 eV for CdSe and Cd–F nearest across (its joined cell's furthest atom, of Cd, moved 0.80 Å; less sure, for charge in r²SCAN's own bands and a rearranged bare slab)"], "bonding": "shortest distance across 2.25 Å (Cd–F, the film's atom first); contacts within 1.17 times their covalent radii and 0.7 Å of both atoms' shortest: Cd–F 13.6 per nm² at 2.25–2.29 Å", "structure": {"cell_A": [[4.281, 4.281, 0.0], [-4.281, 4.281, 0.0], [0.0, 0.0, 60.48]], "symbols": "F Pb F F F F Pb F F F F Pb F F F F Pb F F F F Pb F F F F Pb F F F F Pb F F F F Pb F F F F Pb F F F F Pb F F F Se Cd Cd Se Se Cd Cd Se Se Cd Cd Se Se Cd Cd Se Se Cd Cd Se Se Cd Cd Se Se Cd Cd Se Se Cd Cd Se", "substrate_atoms": 50, "positions_from_the_learned_potential_A": [[4.27, 4.28, 7.9], [4.28, 4.28, 9.86], [-0.01, 2.14, 9.82], [-2.14, 4.28, 9.82], [2.14, 2.14, 11.88], [0.0, 0.0, 11.83], [2.14, 2.14, 13.85], [-2.14, 4.28, 13.85], [-0.0, 2.14, 13.85], [0.0, 0.0, 15.72], [2.14, 2.14, 15.83], [0.0, 0.0, 17.7], [-0.0, 2.14, 17.7], [-2.14, 4.28, 17.7], [2.14, 2.14, 19.56], [4.28, 4.28, 19.68], [-2.14, 6.42, 21.54], [-2.14, 4.28, 21.54], [0.0, 2.14, 21.54], [-3.32, 4.23, 23.99], [2.14, 2.46, 23.56], [-3.3, 4.59, 25.96], [-0.03, 2.07, 25.54], [-1.16, 4.8, 26.17], [-3.97, 4.2, 28.29], [-0.01, 4.28, 7.9], [-0.0, 4.28, 9.86], [-0.01, 6.42, 9.82], [2.14, 4.28, 9.82], [-2.14, 2.14, 11.88], [0.0, 4.29, 11.83], [-2.14, 2.14, 13.85], [2.14, 4.28, 13.85], [0.0, 6.42, 13.85], [0.0, 4.28, 15.72], [2.14, 6.42, 15.83], [0.0, 4.28, 17.7], [0.0, 6.42, 17.7], [2.14, 4.28, 17.7], [-2.14, 2.14, 19.56], [-0.0, 4.28, 19.68], [2.14, 6.42, 21.54], [2.14, 4.28, 21.54], [-0.0, 6.42, 21.54], [-0.29, 4.28, 23.24], [2.14, 6.08, 23.53], [0.98, 4.28, 24.87], [1.4, 6.86, 26.46], [3.33, 3.67, 26.1], [1.54, 1.98, 27.5], [-0.01, 7.91, 52.58], [2.63, 3.64, 50.69], [-2.66, 3.65, 50.69], [2.12, 5.78, 49.22], [-2.16, 5.78, 49.21], [-0.02, 5.75, 47.65], [-0.02, 1.52, 47.65], [-0.03, 7.92, 46.11], [-0.03, 3.64, 46.11], [2.11, 3.64, 44.56], [-2.17, 3.64, 44.56], [2.11, 5.78, 43.01], [-2.17, 5.78, 43.01], [-0.03, 5.78, 41.46], [-0.03, 1.5, 41.46], [-0.03, 7.92, 39.91], [-0.03, 3.64, 39.91], [2.11, 3.64, 38.36], [-2.17, 3.64, 38.36], [2.11, 5.78, 36.81], [-2.17, 5.78, 36.81], [-0.03, 5.78, 35.26], [-0.03, 1.5, 35.26], [-0.03, 7.92, 33.71], [-0.03, 3.64, 33.71], [2.11, 3.6, 32.19], [-2.24, 3.81, 32.1], [2.26, 5.75, 30.57], [-1.71, 5.87, 30.67], [-0.53, 6.45, 27.75], [0.33, 1.88, 29.38], [1.11, 4.62, 28.79]], "relaxed_positions_A": [[4.27, 4.28, 7.9], [4.28, 4.28, 9.86], [-0.01, 2.14, 9.82], [-2.14, 4.28, 9.82], [2.14, 2.14, 11.88], [0.0, 0.0, 11.83], [2.14, 2.14, 13.85], [-2.14, 4.28, 13.85], [0.0, 2.14, 13.85], [0.0, 0.0, 15.72], [2.14, 2.14, 15.83], [0.0, 0.0, 17.7], [0.0, 2.14, 17.7], [-2.14, 4.28, 17.7], [2.14, 2.14, 19.56], [4.28, 4.28, 19.68], [-2.14, 6.42, 21.54], [-2.14, 4.28, 21.54], [0.0, 2.14, 21.54], [-3.29, 4.24, 23.99], [2.15, 2.48, 23.54], [-3.33, 4.61, 25.97], [-0.06, 2.07, 25.46], [-1.17, 4.81, 26.14], [-3.97, 4.23, 28.2], [-0.01, 4.28, 7.9], [-0.0, 4.28, 9.86], [-0.01, 6.42, 9.82], [2.14, 4.28, 9.82], [-2.14, 2.14, 11.88], [0.0, 4.29, 11.83], [-2.14, 2.14, 13.85], [2.14, 4.28, 13.85], [0.0, 6.42, 13.85], [0.0, 4.28, 15.72], [2.14, 6.42, 15.83], [0.0, 4.28, 17.7], [0.0, 6.42, 17.7], [2.14, 4.28, 17.7], [-2.14, 2.14, 19.56], [0.0, 4.28, 19.68], [2.14, 6.42, 21.54], [2.14, 4.28, 21.54], [0.0, 6.42, 21.54], [-0.26, 4.27, 23.22], [2.13, 6.06, 23.52], [0.96, 4.26, 24.9], [1.39, 6.88, 26.42], [3.31, 3.65, 26.03], [1.52, 2.01, 27.41], [-0.01, 7.89, 52.51], [2.63, 3.63, 50.62], [-2.66, 3.64, 50.62], [2.13, 5.77, 49.15], [-2.16, 5.77, 49.14], [-0.01, 5.74, 47.58], [-0.02, 1.5, 47.58], [-0.02, 7.9, 46.04], [-0.02, 3.62, 46.04], [2.12, 3.62, 44.49], [-2.16, 3.62, 44.49], [2.12, 5.76, 42.94], [-2.16, 5.76, 42.94], [-0.02, 5.76, 41.39], [-0.02, 1.48, 41.39], [-0.02, 7.9, 39.84], [-0.02, 3.62, 39.84], [2.12, 3.62, 38.29], [-2.16, 3.62, 38.29], [2.12, 5.76, 36.74], [-2.16, 5.76, 36.74], [-0.02, 5.76, 35.19], [-0.02, 1.48, 35.19], [-0.02, 7.9, 33.65], [-0.02, 3.62, 33.65], [2.12, 3.6, 32.11], [-2.23, 3.83, 32.07], [2.25, 5.77, 30.5], [-1.7, 5.85, 30.58], [-0.54, 6.45, 27.73], [0.32, 1.94, 29.34], [1.17, 4.64, 28.69]], "largest_force_eV_per_A": 0.03}, "notes_on_the_results": {"warnings": ["The slab of CdSe carries a field, by which its levels are put 0.25 eV higher at the interface than in its middle. The values are less sure for that.", "CdSe's bare levels, and so the dipole, are those of its partly filled plane, and may be far from a real surface's. So may the line-up, where the crystals hardly bond.", "The joined cell has rearranged, moving an atom of F in PbF₄ by 3.4 Å and an atom of Se in CdSe by 2.0 Å, and another search could end elsewhere.", "The calculated cell of PbF₄ differs in shape from its measured one by over 5%, so the fit and the strains may not be the real crystal's."]}, "run_times": ["structure search with the learned potential PET-MAD and D3 (82 atoms): 210 s on 16 vCPUs (Intel Xeon).", "r²SCAN+rVV10 potentials and edges of a bulk crystal in our DFT code, 2 runs (2 to 5 atoms): 5 to 6 s each on 16 vCPUs (AMD EPYC, Intel Xeon).", "HSE06 band edges of a bulk crystal in our DFT code, 2 runs (2 to 5 atoms): 6 to 11 s each on 16 vCPUs (AMD EPYC, Intel Xeon).", "r²SCAN+rVV10 relaxation of a slab in our DFT code, 5 runs (32 to 82 atoms): 39 to 692 s each on 16 vCPUs (Intel Xeon).", "r²SCAN+rVV10 single point of a slab in our DFT code, 5 runs (32 to 82 atoms): 38 to 272 s each on 16 vCPUs (Intel Xeon)."]}